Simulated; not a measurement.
{"formula": "MnSi", "space_group": "P2_13", "property": "relaxed structure and ground state", "method": {"name": "MS2", "program": "VASP 6.6.1", "in_general": "The crystal is relaxed with density functional theory in VASP, a plane-wave PAW code, using MS2, a meta-GGA functional, with spin. DFT starts from a learned potential's guess (PET-MAD or PET-OMat) where that lies near the starting structure, and from the starting structure too where the guess goes far. A few collinear magnetic orders are tried wherever a moment survives, and the relaxation keeps the starting symmetry unless such an order lowers it. All this is at 0 K, for perfectly ordered crystals, without zero-point energy, spin–orbit coupling, a Hubbard U or long-range dispersion forces. VASP gives the energies, forces and stresses, and our own optimiser moves the atoms and the cell, with the stress corrected for the finite cutoff. In our tests, runs on one structure settled in states up to 0.17 eV per atom apart, and volumes were up to 8% too small.", "caveats": ["In our tests on magnetic metals, MS2's runs in VASP on one structure settled in states up to 0.17 eV per atom apart."]}, "values": {"volume_Å3_per_atom": 11.33, "density_g_per_cm3": 6.08, "formation_energy_eV_per_atom": -0.369, "band_gap_eV": 0.0, "magnetic_order": "ferromagnetic", "net_spin_moment_μB_per_formula_unit": 1.0, "largest_atomic_spin_moment_μB": 1.02}, "structure": {"cell": {"a": 4.493}, "sites": [["Mn", "4a", 0.1137, 0.1137, 0.1137], ["Si", "4a", 0.4041, 0.4041, 0.4041]], "relaxed_in": "MS2", "starting_structure": "a measured one from the Crystallography Open Database", "before_relaxation": {"space_group": "P2_13", "cell": {"a": 4.556}, "sites": [["Mn", "4a", 0.1119, 0.1119, 0.1119], ["Si", "4a", 0.4038, 0.4038, 0.4038]]}}, "measured": ["Measured at an unlisted temperature: a = 4.556 Å (Jørgensen and Rasmussen, Powder Diffraction, 1991; COD 9013972). The relaxed volume is 4.1% smaller. In the measured cell, the relaxed fractional coordinates put every atom within 0.02 Å of its measured place."], "notes_on_the_results": {"notes": ["Relaxed MnSi: space group P2_13, 8 atoms in the primitive cell, 11.33 Å³ per atom, 6.08 g/cm³", "Neighbours: Mn has 7 Si (1 at 2.26, 3 at 2.36 and 3 at 2.51 Å) and 6 Mn at 2.75 Å. Si has 7 Mn (1 at 2.26, 3 at 2.36 and 3 at 2.51 Å). The shortest Si–Si distance is 2.78 Å.", "Formation energy: −0.369 eV per atom, from antiferromagnetic distorted δ-Mn (space group I4/mmm, not its usual form) and Si (space group Fd-3m).", "Magnetism: ferromagnetic, with a net moment of 1.00 μB per formula unit (μ₀M = 0.514 T). The moments within atomic spheres, whose radii are about 0.4 of each atom's shortest bond and so grow with it, are Mn 1.02, Si −0.05 μB.", "This is the lowest state found from 14 collinear starts. On the structure relaxed from parallel spins, rougher runs with fewer k-points give the states these energies in meV per Mn, by the share of Mn–Mn pairs that are opposed: parallel, 0; half at 2.75 Å, half at 4.09 Å and half at 4.31 Å (0.7 to 1.0 μB on Mn), +19.9; 1/3 at 2.75 Å, 2/3 at 4.09 Å and 2/3 at 4.31 Å, +33; 1/3 at 2.75 Å, 1/3 at 4.09 Å and 2/3 at 4.31 Å, +40. With each relaxed and with the full k-points, the best other state lies 5.4 meV per Mn higher. The list leaves out further states, from +48 up.", "Band gap (MS2): none, so it is a metal. Its electrons could fill whole bands, but these overlap the next by at least 1.28 eV. The density of states at the Fermi level, averaged over about 0.1 eV, is 0.30 per eV per atom. Its spin polarisation is 100%, in favour of the minority spin. It is a half-metal: the majority spin has a gap of 0.96 eV, with the Fermi level 0.38 eV above the gap's lower edge."]}, "run_times": {"this_calculation": ["VASP, MS2 single point, 10 runs (8 atoms): from 2.2 min (250 k-points, light settings) to 21 min (54 k-points, spin-polarised, light settings) on 4 vCPUs (AMD EPYC), summing to 94 min.", "VASP, MS2 single point, 11 runs (spin-polarised): from 3.0 min (8 atoms, 686 k-points) to 3.4 h (16 atoms, 128 k-points, light settings) on 16 vCPUs, summing to 9.8 h.", "The learned potential PET-OMat, finite-difference Hessian to precondition DFT's relaxation, 3 runs: from 8 s to 10 s (both of those: 8 atoms) on 4 vCPUs (AMD EPYC), summing to 27 s.", "VASP, MS2 relaxation, 3 runs (spin-polarised): from 4.7 min (8 atoms, 250 k-points, 3 steps) to 40 min (16 atoms, 5×5×5 k-mesh, 5 steps) on 16 vCPUs, summing to 67 min.", "VASP, MS2 single point with band energies (8 atoms, 686 k-points, bands at 200 k-points, spin-polarised): 10 min on 16 vCPUs (Intel Xeon).", "Together these used 183 vCPU-hours."]}}